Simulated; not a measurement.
{"formula": "Mg2NiPdGe2", "space_group": "Ibam", "property": "plasma frequency and Fermi velocity", "method": {"name": "r²SCAN", "program": "The DFT code and BoltzTraP2 26.3.1", "known_error": "In our tests on 28 metals, its plasma frequencies missed the measured ones by 13% in the median and were mostly too high, most of all in the magnets Fe and FeSn, at 1.7 and 2.6 times the measured."}, "notes": ["BoltzTraP2 interpolated the bands from 9151 irreducible k-points. The sums over the Fermi surface are at 300 K, without spin–orbit coupling. The plasma frequency is Drude's, unscreened. All electrons are taken to have one mean free path λ, which isn't calculated. Correlations that make electrons heavier are left out."], "structure": {"cell": {"a": 5.708, "b": 12.301, "c": 5.688}, "sites": [["Mg", "8j", 0.2411, 0.3415, 0], ["Ni", "4a", 0, 0, 0.25], ["Pd", "4b", 0.5, 0, 0.25], ["Ge", "8j", 0.2247, 0.119, 0]], "relaxed_in": "r²SCAN", "starting_structure": "a calculated one from the Alexandria database"}, "values": {"plasma_frequency_eV": 4.96, "rms_fermi_velocity_1e5_m_per_s": 5.54, "resistivity_times_mean_free_path_1e-16_ohm_m2": 11.5, "lowest_plasma_frequency_eV": 4.65, "highest_plasma_frequency_eV": 5.13, "resistivity_times_mean_free_path_along_best_axis_1e-16_ohm_m2": 10.3, "resistivity_times_mean_free_path_along_worst_axis_1e-16_ohm_m2": 14.2}, "ground_state": {"method": "r²SCAN", "program": "dft", "energy_above_hull_meV_per_atom": 55, "magnetic_order": "none"}, "notes_on_the_results": {"notes": ["The plasma frequency is 5.13 eV along c, 5.09 along a and 4.65 along b, with a root mean square of 4.96. On their own k-mesh, these sums have 0.51 states per eV and atom at the Fermi level.", "The resistivity times λ is 10.3 × 10⁻¹⁶ Ω m² along c, 10.6 along a and 14.2 along b, with a harmonic mean of 11.5."]}, "run_times": {"this_property": ["r²SCAN single point with band energies, 19 runs (12 atoms, 245 k-points): from 9 s (bands at 171 k-points) to 47 s (bands at 1,173 k-points) on 16 vCPUs, summing to 9.3 min.", "BoltzTraP2, band interpolation and Boltzmann transport, 4 runs (12 atoms, 7 bands): from 5 s (77 irreducible k-points) to 10 s (1,173 irreducible k-points) on 4 vCPUs (Intel Xeon), summing to 28 s.", "BoltzTraP2, band interpolation and Boltzmann transport, 2 runs (12 atoms, 7 bands): 34 s (3,263 irreducible k-points) and 4.6 min (9,151 irreducible k-points) on 32 vCPUs (Intel Xeon).", "Together these used 5.3 vCPU-hours."]}}